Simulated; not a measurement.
{"series": "Wet etching by HF, with 1 further water molecule: Si–SiH₃, with H or OH on the centre", "what_changes": "the number of OH groups on the centre", "about": "These values are gathered from the members' own records, and the series may have further members that aren't given here. A pair of members is compared in the methods that have both. The methods disagree on it if two put it in opposite orders, each by more than any stated margin, and it's otherwise too close to tell if one is within that margin. Signs are counted likewise. A percentage is null where the mean size is within the margin. Agreement between methods doesn't show that they're right.", "quantities": [{"quantity": "the free-energy barrier at 25 °C, in kJ/mol, as the largest rise from the separate reactants, their complex or an intermediate", "methods_and_checks": ["Each cluster is a free molecule, whose name gives the bond that breaks after a dash, or as atoms 1 and 2 of its SMILES, and one step's rate isn't a film's etch rate. The functionals' values are def2-TZVPD single points by PySCF 2.15.1, in SMD water unless another continuum is named, on B3LYP-D4's structures, which a learned potential proposed, and with B3LYP-D4's vibrations. Any CCSD(T) is Psi4 1.11's DLPNO, with MP2's correction to the basis limit and ωB97M-V's solvation. The separate reactants are the cluster alone, and the etchant with its waters, each at 1 mol/L but for water, which is pure. Every method's barrier is along the path whose top is the lowest found by ωB97M-V, though it may start from a minimum beside that path, and every method's highest free energy is on that same path, which needn't be the lowest by the other methods. These calculations missed their check against measurements. ωB97M-V's barriers are 13 kJ/mol (17%) off on average for molecules in water, and order 49 of 53 clearly different pairs rightly, but its differences are about as far off as the measured ones are large. Against films' etch rates it's 27 kJ/mol (30%) off for Si, Ge and their compounds, and 44 (54%) too low for metals' oxides. It orders only 24 of 35 clear pairs of films rightly, and wrongly makes nitride faster than silica in dilute HF, and Ge slower than Si in H₂O₂."], "members": [{"member": "SiH₃–SiH₃", "note": "Direct. Its record lists a doubt.", "ωB97M-V": 146.4, "PBE0-D3(BJ)": 149.0, "r²SCAN-D4": 145.3, "LC-ωPBE-D3(BJ)": 157.1, "CCSD(T)": 160.4, "ωB97M-V in C-PCM": 173.1}, {"member": "Si(OH)₃–SiH₃", "note": "Associative.", "ωB97M-V": 95.3, "PBE0-D3(BJ)": 99.6, "r²SCAN-D4": 92.1, "LC-ωPBE-D3(BJ)": 116.0, "CCSD(T)": 106.2, "ωB97M-V in C-PCM": 110.2}], "agreement": {"margin": 4.0, "all methods": {"on_each_member's_sign": {"agree": 2, "disagree": 0}, "on_each_pair's_order": {"agree": 1, "disagree": 0}}, "PBE0-D3(BJ) against ωB97M-V": {"on_each_member's_sign": {"agree": 2, "disagree": 0}, "on_each_pair's_order": {"agree": 1, "disagree": 0}, "mean_difference": 3.45, "mean_absolute_difference_as_percent_of_the_mean_size": 2.9, "mean_absolute_difference_in_changes_between_members_as_percent_of_their_mean_size": 3.3}, "r²SCAN-D4 against ωB97M-V": {"on_each_member's_sign": {"agree": 2, "disagree": 0}, "on_each_pair's_order": {"agree": 1, "disagree": 0}, "mean_difference": -2.15, "mean_absolute_difference_as_percent_of_the_mean_size": 1.8, "mean_absolute_difference_in_changes_between_members_as_percent_of_their_mean_size": 4.1}, "LC-ωPBE-D3(BJ) against ωB97M-V": {"on_each_member's_sign": {"agree": 2, "disagree": 0}, "on_each_pair's_order": {"agree": 1, "disagree": 0}, "mean_difference": 15.7, "mean_absolute_difference_as_percent_of_the_mean_size": 13.0, "mean_absolute_difference_in_changes_between_members_as_percent_of_their_mean_size": 19.6}, "CCSD(T) against ωB97M-V": {"on_each_member's_sign": {"agree": 2, "disagree": 0}, "on_each_pair's_order": {"agree": 1, "disagree": 0}, "mean_difference": 12.5, "mean_absolute_difference_as_percent_of_the_mean_size": 10.3, "mean_absolute_difference_in_changes_between_members_as_percent_of_their_mean_size": 6.1}, "ωB97M-V in C-PCM against ωB97M-V": {"on_each_member's_sign": {"agree": 2, "disagree": 0}, "on_each_pair's_order": {"agree": 1, "disagree": 0}, "mean_difference": 20.8, "mean_absolute_difference_as_percent_of_the_mean_size": 17.2, "mean_absolute_difference_in_changes_between_members_as_percent_of_their_mean_size": 23.1}}}, {"quantity": "the path's highest free energy above the separate reactants at 25 °C, in kJ/mol", "methods_and_checks": ["Each cluster is a free molecule, whose name gives the bond that breaks after a dash, or as atoms 1 and 2 of its SMILES, and one step's rate isn't a film's etch rate. The functionals' values are def2-TZVPD single points by PySCF 2.15.1, in SMD water unless another continuum is named, on B3LYP-D4's structures, which a learned potential proposed, and with B3LYP-D4's vibrations. Any CCSD(T) is Psi4 1.11's DLPNO, with MP2's correction to the basis limit and ωB97M-V's solvation. The separate reactants are the cluster alone, and the etchant with its waters, each at 1 mol/L but for water, which is pure. Every method's barrier is along the path whose top is the lowest found by ωB97M-V, though it may start from a minimum beside that path, and every method's highest free energy is on that same path, which needn't be the lowest by the other methods. These calculations missed their check against measurements. ωB97M-V's barriers are 13 kJ/mol (17%) off on average for molecules in water, and order 49 of 53 clearly different pairs rightly, but its differences are about as far off as the measured ones are large. Against films' etch rates it's 27 kJ/mol (30%) off for Si, Ge and their compounds, and 44 (54%) too low for metals' oxides. It orders only 24 of 35 clear pairs of films rightly, and wrongly makes nitride faster than silica in dilute HF, and Ge slower than Si in H₂O₂."], "members": [{"member": "SiH₃–SiH₃", "ωB97M-V": 146.4, "PBE0-D3(BJ)": 149.0, "r²SCAN-D4": 145.3, "LC-ωPBE-D3(BJ)": 157.1, "CCSD(T)": 160.4, "ωB97M-V in C-PCM": 173.1}, {"member": "Si(OH)₃–SiH₃", "ωB97M-V": 95.3, "PBE0-D3(BJ)": 99.6, "r²SCAN-D4": 92.1, "LC-ωPBE-D3(BJ)": 116.0, "CCSD(T)": 106.2, "ωB97M-V in C-PCM": 110.2}], "agreement": {"margin": 4.0, "all methods": {"on_each_member's_sign": {"agree": 2, "disagree": 0}, "on_each_pair's_order": {"agree": 1, "disagree": 0}}, "PBE0-D3(BJ) against ωB97M-V": {"on_each_member's_sign": {"agree": 2, "disagree": 0}, "on_each_pair's_order": {"agree": 1, "disagree": 0}, "mean_difference": 3.45, "mean_absolute_difference_as_percent_of_the_mean_size": 2.9, "mean_absolute_difference_in_changes_between_members_as_percent_of_their_mean_size": 3.3}, "r²SCAN-D4 against ωB97M-V": {"on_each_member's_sign": {"agree": 2, "disagree": 0}, "on_each_pair's_order": {"agree": 1, "disagree": 0}, "mean_difference": -2.15, "mean_absolute_difference_as_percent_of_the_mean_size": 1.8, "mean_absolute_difference_in_changes_between_members_as_percent_of_their_mean_size": 4.1}, "LC-ωPBE-D3(BJ) against ωB97M-V": {"on_each_member's_sign": {"agree": 2, "disagree": 0}, "on_each_pair's_order": {"agree": 1, "disagree": 0}, "mean_difference": 15.7, "mean_absolute_difference_as_percent_of_the_mean_size": 13.0, "mean_absolute_difference_in_changes_between_members_as_percent_of_their_mean_size": 19.6}, "CCSD(T) against ωB97M-V": {"on_each_member's_sign": {"agree": 2, "disagree": 0}, "on_each_pair's_order": {"agree": 1, "disagree": 0}, "mean_difference": 12.5, "mean_absolute_difference_as_percent_of_the_mean_size": 10.3, "mean_absolute_difference_in_changes_between_members_as_percent_of_their_mean_size": 6.1}, "ωB97M-V in C-PCM against ωB97M-V": {"on_each_member's_sign": {"agree": 2, "disagree": 0}, "on_each_pair's_order": {"agree": 1, "disagree": 0}, "mean_difference": 20.8, "mean_absolute_difference_as_percent_of_the_mean_size": 17.2, "mean_absolute_difference_in_changes_between_members_as_percent_of_their_mean_size": 23.1}}}, {"quantity": "the free energy of the whole reaction with the neutral reagent, between separate molecules with no explicit water at 25 °C, in kJ/mol", "methods_and_checks": ["Each cluster is a free molecule, whose name gives the bond that breaks after a dash, or as atoms 1 and 2 of its SMILES, and one step's rate isn't a film's etch rate. The functionals' values are def2-TZVPD single points by PySCF 2.15.1, in SMD water unless another continuum is named, on B3LYP-D4's structures, which a learned potential proposed, and with B3LYP-D4's vibrations. Any CCSD(T) is Psi4 1.11's DLPNO, with MP2's correction to the basis limit and ωB97M-V's solvation. The separate reactants are the cluster alone, and the etchant with its waters, each at 1 mol/L but for water, which is pure.", "Against eight measured equilibria, ωB97M-V's net reactions are 28 kJ/mol (109%) too favourable for the four in which HF replaces a borate's OH, and 6 (47%) off on average for the rest.", "Against the NBS tables (Wagman et al., J. Phys. Chem. Ref. Data 11, Suppl. 2, 1982), ωB97M-V in SMD hydrates a lone HF 14 kJ/mol (43%) too weakly, and a water 4 kJ/mol (16%) too strongly, which by itself makes the side with HF too high."], "members": [{"member": "SiH₃–SiH₃", "ωB97M-V": -116.2, "PBE0-D3(BJ)": -93.1, "r²SCAN-D4": -108.8, "LC-ωPBE-D3(BJ)": -101.3, "CCSD(T)": -111.1, "ωB97M-V in C-PCM": -117.5}, {"member": "Si(OH)₃–SiH₃", "ωB97M-V": -163.8, "PBE0-D3(BJ)": -142.8, "r²SCAN-D4": -160.7, "LC-ωPBE-D3(BJ)": -148.9, "CCSD(T)": -160.9, "ωB97M-V in C-PCM": -165.5}], "agreement": {"margin": 4.0, "all methods": {"on_each_member's_sign": {"agree": 2, "disagree": 0}, "on_each_pair's_order": {"agree": 1, "disagree": 0}}, "PBE0-D3(BJ) against ωB97M-V": {"on_each_member's_sign": {"agree": 2, "disagree": 0}, "on_each_pair's_order": {"agree": 1, "disagree": 0}, "mean_difference": 22.1, "mean_absolute_difference_as_percent_of_the_mean_size": 15.8, "mean_absolute_difference_in_changes_between_members_as_percent_of_their_mean_size": 4.4}, "r²SCAN-D4 against ωB97M-V": {"on_each_member's_sign": {"agree": 2, "disagree": 0}, "on_each_pair's_order": {"agree": 1, "disagree": 0}, "mean_difference": 5.25, "mean_absolute_difference_as_percent_of_the_mean_size": 3.8, "mean_absolute_difference_in_changes_between_members_as_percent_of_their_mean_size": 9.0}, "LC-ωPBE-D3(BJ) against ωB97M-V": {"on_each_member's_sign": {"agree": 2, "disagree": 0}, "on_each_pair's_order": {"agree": 1, "disagree": 0}, "mean_difference": 14.9, "mean_absolute_difference_as_percent_of_the_mean_size": 10.6, "mean_absolute_difference_in_changes_between_members_as_percent_of_their_mean_size": 0.0}, "CCSD(T) against ωB97M-V": {"on_each_member's_sign": {"agree": 2, "disagree": 0}, "on_each_pair's_order": {"agree": 1, "disagree": 0}, "mean_difference": 4.0, "mean_absolute_difference_as_percent_of_the_mean_size": 2.9, "mean_absolute_difference_in_changes_between_members_as_percent_of_their_mean_size": 4.6}, "ωB97M-V in C-PCM against ωB97M-V": {"on_each_member's_sign": {"agree": 2, "disagree": 0}, "on_each_pair's_order": {"agree": 1, "disagree": 0}, "mean_difference": -1.5, "mean_absolute_difference_as_percent_of_the_mean_size": 1.1, "mean_absolute_difference_in_changes_between_members_as_percent_of_their_mean_size": 0.8}}}]}